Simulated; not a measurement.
{"formula": "Ba2LaCu2NbO8", "space_group": "I4/mcm", "property": "relaxed structure and formation energy", "method": {"name": "r²SCAN+U (U = 3 eV on Cu)", "program": "dft", "known_error": "On oxides, oxysalts and halides of mono- and divalent Cu in our tests, each left out of the fit of its elements' energies, it missed measured formation enthalpies by 0.02 eV per atom on average. Its competing phases and elements may have used one too. Put on one zero, their energies agreed within 0.13 meV per atom in nine of ten, but about one magnetic run in fifty ended in another state."}, "notes": ["A learned potential took the relaxation's first steps, and DFT finished it. No distortion of lower symmetry was looked for, except any that an order of spins or orbitals brings, so the crystal may be unstable against one.", "The hull is built from a list of measured and predicted phases of these elements, in the same method. Most of those were relaxed by a learned potential and then loosely by DFT, which in a few left the potential's cell as it was.", "The energies of the metals with a U, and of O₂, F₂ and Cl₂, each have a shift that is fitted to measured formation enthalpies.", "A label such as O1 counts that element's sites, in the structure's order.", "Our list of phases has no other structure of this formula, so none was compared.", "The relaxed crystal is itself among the listed phases, one from the Materials Project.", "In our tests on ten oxides and oxychlorides of divalent Cu, the gap in r²SCAN with a U missed measured ones by 0.4 eV on average, and was from 1.0 too narrow to 0.4 too wide.", "r²SCAN+U can choose the wrong magnetic order, or give one to a crystal that really has none."], "caution": "Some of these results are doubtful; see the notes after them.", "values": {"formation_energy_eV_per_atom": -2.676, "energy_above_hull_meV_per_atom": 0, "band_gap_eV": 1.14, "gap_is_direct": false, "least_direct_gap_eV": 1.55, "density_g_per_cm3": 6.65, "volume_Å3_per_atom": 13.59, "magnetic_order": "antiferromagnetic", "kind_of_order_is_decided_in_this_method": true, "net_moment_μB_per_formula_unit": 0.0, "dimensions_of_bonding": 3, "is_polar": false, "nearest_neighbours_Å": {"Nb–O": 1.96, "Cu–O": 1.99, "La–O": 2.52, "Ba–O": 2.83}, "neighbours": {"Ba": "12 O (10 at 2.83 to 2.91 and 2 at 3.28 Å) [BaO₁₂ cuboctahedron]", "La": "8 O (4 at 2.52 and 4 at 2.53 Å) [LaO₈ cube]", "Cu": "5 O (4 at 1.99 and 1 at 2.32 Å) [CuO₅ square pyramid]", "Nb": "6 O (2 at 1.96 and 4 at 2.01 Å) [NbO₆ octahedron]", "O1": "1 Nb at 1.96 Å, 1 Cu at 2.32 Å (Nb–O–Cu 180°) and 4 Ba at 2.83 Å", "O2": "2 Nb at 2.01 Å (163° apart) and 4 Ba (2 at 2.89 and 2 at 3.28 Å)", "O3": "2 Cu at 1.99 Å (168° apart), 2 La at 2.52 and 2.53 Å and 2 Ba at 2.90 and 2.91 Å"}, "shortest_distances_of_other_pairs_Å": {"La–Cu": 3.32, "Ba–Cu": 3.4, "Cu–Cu": 3.54, "Ba–Nb": 3.66, "Ba–La": 3.69, "Ba–Ba": 3.97, "La–La": 3.97, "Nb–Nb": 3.97}, "lowest_mixture_of_other_formulas": [{"formula": "Ba3CuNb2O9", "space_group": "C2/m", "share_of_atoms": 0.536, "formation_energy_eV_per_atom": -2.969, "structure_is_from": "our own calculations"}, {"formula": "Ba4La2Cu6O13", "space_group": "Fmmm", "share_of_atoms": 0.223, "formation_energy_eV_per_atom": -2.114, "structure_is_from": "the Materials Project"}, {"formula": "La2CuO4", "space_group": "I4/mmm", "share_of_atoms": 0.188, "formation_energy_eV_per_atom": -2.946, "structure_is_from": "the Materials Project"}, {"formula": "CuO", "space_group": "C2/c", "share_of_atoms": 0.054, "formation_energy_eV_per_atom": -0.813, "structure_is_from": "the Materials Project"}], "energy_above_that_mixture_meV_per_atom": -18}, "structure": {"cell": {"a": 5.61, "c": 24.182}, "sites": [["Ba", "8g", 0, 0.5, 0.0973], ["La", "4b", 0, 0.5, 0.25], ["Cu", "8f", 0, 0, 0.1768], ["Nb", "4c", 0, 0, 0], ["O", "8f", 0, 0, 0.0809], ["O", "8h", 0.2121, 0.7121, 0], ["O", "16l", 0.2493, 0.7493, 0.3149]], "relaxed_in": "r²SCAN+U (U = 3 eV on Cu)", "before_relaxation": {"source": "a calculated one from the Materials Project", "space_group": "I4/mcm", "cell": {"a": 5.668, "c": 24.374}, "sites": [["Ba", "8g", 0, 0.5, 0.0977], ["La", "4b", 0, 0.5, 0.25], ["Cu", "8f", 0, 0, 0.178], ["Nb", "4c", 0, 0, 0], ["O", "8f", 0, 0, 0.0817], ["O", "8h", 0.2219, 0.7219, 0], ["O", "16l", 0.2491, 0.7491, 0.3143]]}}, "notes_on_the_results": {"notes": ["The formation energy is relative to bcc Ba, double hcp La, Cu's fitted energy, bcc Nb and O₂'s fitted energy.", "Occupations of the d shells' natural orbitals, out of 1 for each spin, with U = 3 eV on Cu: Cu, majority 1.00 × 3, 0.98 × 2 and minority 1.00 × 3, 0.97, 0.43.", "The electrons with a U may settle in several states, and this is the lowest that a search found in this cell.", "The band gap is indirect, from a point near k = (0.51, 0, 0.17) to the zone-boundary point k = (0.5, 0.5, 0). The least direct gap lies at the zone-boundary point k = (0.5, 0.5, 0). Here k is in the reciprocal axes of the conventional cell."]}, "run_times": {"relaxation_and_ground_state": ["The learned potential PET-MAD, first guess at the structure, which DFT may not use (28 atoms): 17 s on 4 vCPUs (AMD EPYC).", "r²SCAN+U single point, 5 runs (28 atoms): from 17 s (25 k-points, spin-polarised, light settings) to 35 s (25 k-points, spin-polarised) on 4 vCPUs (AMD EPYC), summing to 2.2 min.", "r²SCAN+U single point, 15 runs (spin-polarised): from 13 s (28 atoms, 72 k-points, light settings) to 51 s (28 atoms, 243 k-points) on 16 vCPUs (AMD EPYC), summing to 6.7 min.", "r²SCAN+U search for the lowest filling of the orbitals, 2 runs (28 atoms, 9 k-points, spin-polarised, light settings): 29 s to 2.9 min each on 4 vCPUs (AMD EPYC).", "r²SCAN+U relaxation, 2 runs (28 atoms, 100 k-points, spin-polarised): 41 s (7 steps) and 2.4 min (11 steps) on 16 vCPUs (AMD EPYC).", "r²SCAN+U single point with band energies, 3 runs (28 atoms, 100 k-points, spin-polarised): from 32 s (bands at 27 k-points) to 35 s (bands at 41 k-points) on 16 vCPUs (AMD EPYC), summing to 1.7 min.", "Together these used 3.5 vCPU-hours."]}}